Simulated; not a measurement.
{"fragment": "RuCl2(CO)3", "formula": "RuC3O3Cl2", "covered_by": "N(CH3)2*, 3 in the cell, or 3.1 a nm²", "face": "CsCl-type RuSi(110)", "about": "Part of a network of reactions for the thermal atomic layer deposition of RuSi on itself. The slab was cut from the crystal at rev-vdW-DF2's lattice (a = 2.931 Å), and is 6.3 Å thick, with its lowest 50% of atoms held and Ru and Si outermost. In rev-vdW-DF2 it had the lowest surface energy of 8 endings of 5 low-index faces that aren't polar, each in its smallest cell, at chemical potentials midway between those of the film's equilibria with its two neighbouring solids. In rev-vdW-DF2's tests of this slab with Cl, CO and an adatom, a finer k-mesh than the energies' moved an energy of adsorption by up to 0.03 eV (1.5%), a wider cell (where the site was the same) by 0.02 eV (1.1%), and more held layers by 0.04 eV (2.2%), where the percentages are of those energies' mean size. The film is taken to be this form of the crystal, though it may grow in another, or be amorphous.", "method": "Plane-wave PAW DFT in our DFT code. rev-vdW-DF2 made the structures and vibrations, from starts that learned potentials proposed, and r²SCAN+rVV10, optB88-vdW and RPBE are single points on those structures. optB88-vdW is close kin to rev-vdW-DF2, so their agreement shows little. RPBE has no dispersion, so it binds large fragments too weakly, to the slab and to each other. A star marks what is adsorbed. Energies are electronic, with no zero-point energy unless they say so. PET-MAD ran with D3 dispersion. The slab is Ru32Si32, with its lowest 32 atoms held, in a cell of 0.97 nm² by 25 Å, with a dipole correction. Its k-mesh is 2×2 shifted for structures and 3×3 for energies, which are extrapolated from a Gaussian smearing of 0.2 eV. Each energy had a search for lower electronic states. rev-vdW-DF2's also tested for a magnet, and the other methods have spin only where it found one. In a bond or a structure the slab's atoms are marked (s) and the layer's (l), and z is from the slab's highest atom under the layer alone. Atoms count as bonded within 1.22 times the sum of their covalent radii plus 0.1 Å, and hollows of different stacking aren't told apart. Wavenumbers are with the slab held still, so by the reduced mass the stretch of a bond to one of its atoms is too low, by up to about half where that atom is much the lighter. The layer is held still too, so the stretch of a heavy atom's bond to one of its light atoms can be several times too low. The layer's copies are spectators, and whatever the equation names is added to them. Every structure has that same count, which stay whole on the slab but are arranged anew, and its energy is taken against the layer alone, as its own search arranged it, which needn't be the lowest way. What is added can squeeze the spectators into the rest of a small cell, which can cost more than on a wide face at this coverage. Only a metal atom that is added, bare or in a complex, may bond to spectators, and not if one of its ligands is their like. Any other bond to one counts as another species, and so as another step. Whether such a layer would form, or last at a process's temperature, isn't tested here.", "the_layer_alone_in_rev-vdW-DF2": {"copies_by_their_bonds": {"N to 1 Ru and 1 Si": 3}}, "known_errors": ["Against 9 binding energies of H, O and small molecules on Ru, Rh and Ir, derived from measurements, the mean absolute error was 0.33 eV (29% of the mean size) in rev-vdW-DF2, 0.49 (43%) in r²SCAN+rVV10, 0.33 (29%) in optB88-vdW and 0.29 (25%) in RPBE. In rev-vdW-DF2, all of them were too strong. RPBE's error is mostly that of NH₃ and two alkanes, which it binds too weakly or not at all. In rev-vdW-DF2, 7 differences between them of over 0.2 eV (0.61 on average) were 25% off, and 100% had the right sign. So rev-vdW-DF2 missed our pass mark (0.2 eV and 25%, with differences under 50% off and 85% right in sign). Trends between faces are barely tested. No measured case had a halogen, a precursor or a large ligand, or was on Mo or a compound.", "In all 26 whole reactions that were checked against tabulated enthalpies (of metal halides, carbonyls and RuO₄), all four methods put the way from the gaseous precursor to the film too far uphill, by a mean 1.6 to 1.9 eV a molecule (47% to 57% of the mean size). Their spread doesn't show this error, and how it's shared among the steps is unknown.", "That check is of clean faces. Among spectators only two values were checked, water's binding among O on Ru and CO's barrier to burning among O on Rh (with 0.44 of a layer, against the measured 0.5), and the mean absolute error was 0.18 eV (20% of the mean size) in rev-vdW-DF2, 0.33 (37%) in r²SCAN+rVV10, 0.18 (21%) in optB88-vdW and 0.27 (30%) in RPBE. These are too few for a pass.", "A lower arrangement may exist. A fragment that is no step's reactant has seldom had such a start.", "Of 161 random states and tops on covered faces, a search twice as long from another seed found one lower by over 0.1 eV for 29 (18%), by 1.12 eV at most, and only a higher one for 25. It found one for 1 of the 2 that had none.", "In 14 random cases with no spin in the narrower cells, VASP's r²SCAN+rVV10 gave the saddles' heights over their two ends within 0.008 eV of this program's on average (1.0% of their mean size), and 0.04 eV at worst."], "search": "The learned potential PET-MAD relaxed 56 starts, and then 32 changes to the lowest. The starts brought the free molecule down onto the layer or into a hole in it, or took its poses from the clean face, so a lower form may lie behind a barrier. Another learned potential relaxed the lowest again. DFT relaxed 2 of the proposed structures.", "reaction": "RuCl2(CO)3(g) → RuCl2(CO)3*", "its_energy_eV": {"covered": {"rev-vdW-DF2": -3.14, "r²SCAN+rVV10": -3.48, "optB88-vdW": -3.24, "RPBE": -0.2, "range": "3.28 eV, 130% of their mean size (0.34 eV without RPBE)", "signs": "agree"}, "clean": {"rev-vdW-DF2": -3.15, "r²SCAN+rVV10": -3.37, "optB88-vdW": -3.1, "RPBE": -1.18}}, "rise_from_the_clean_face_eV": {"rev-vdW-DF2": 0.02, "r²SCAN+rVV10": -0.11, "optB88-vdW": -0.14, "RPBE": 0.98, "range": "1.12 eV, 358% of their mean size (0.16 eV without RPBE)", "signs": "differ, but only by RPBE's"}, "entrance": "PET-MAD pressed the molecule through the layer onto the slab and lifted it off in several ways, and DFT relaxed only the highest point of the lowest one or two, with the height of its centre held and springs that keep its bonds from stretching far, which can raise it. A point whose layer then moved by over 0.8 Å is passed over, so the easiest way in may be lower. It lay 4.8 Å from the slab, and at -0.72 eV against the free molecule in rev-vdW-DF2. So no clear barrier over the gas was seen, but the potential may hide one further in. The layer moved by up to 0.4 Å in that relaxation, so a point further in may lie higher.", "in_rev-vdW-DF2": {"bonded": "Ru to 2 Ru and 1 Si; C to 1 Ru (×2); Cl to 1 Ru (×2)", "bonded_on_the_clean_face": "Ru to 2 Ru and 1 Si; C to 1 Ru (×2); Cl to 1 Ru (×2)", "bonds_to_the_slab_Å": {"Ru1–Si(s)": [2.43], "Ru1–Ru(s)": [2.88, 2.91], "C2–Ru(s)": [2.1], "C6–Ru(s)": [2.1], "Cl8–Ru(s)": [2.56], "Cl9–Ru(s)": [2.51]}, "own_bonds_Å": {"Ru1–C2": 2.0, "C2–O3": 1.19, "Ru1–C4": 1.96, "C4–O5": 1.15, "Ru1–C6": 2.0, "C6–O7": 1.19, "Ru1–Cl8": 2.53, "Ru1–Cl9": 2.48}, "bader_charge_e": -1.37, "bader_charges_e": {"Ru1": 0.6, "C2": 0.72, "O3": -1.14, "C4": 0.99, "O5": -1.1, "C6": 0.7, "O7": -1.14, "Cl8": -0.5, "Cl9": -0.5}, "work_function_eV": {"the_layer_alone": 3.39, "with_it": 4.53}, "wavenumbers_cm-1": "50 55 104 114 130 139 153 176 183 188 204 213 234 242 261 370 384 408 417 427 457 490 519 578 1710 1731 2009", "to_the_nearest_spectators_Å": ["O3–H(l) 2.28", "Cl9–H(l) 2.35", "Cl9–C(l) 3.07"], "structure_Å": "Ru1 0.00 0.00 1.76; C2 -0.05 2.00 1.73; O3 0.16 2.85 2.54; C4 -0.10 0.04 3.71; O5 -0.21 0.09 4.85; C6 -1.99 -0.18 1.78; O7 -2.84 -0.15 2.62; Cl8 2.51 0.35 1.84; Cl9 0.66 -2.39 1.87; Si(s) 0.64 -0.52 -0.52; Ru(s) -0.30 1.94 -0.35; Ru(s) -2.01 -0.39 -0.31; Ru(s) 3.18 -0.50 -0.47; Ru(s) 1.51 -2.95 -0.43; H(l) -1.75 4.00 2.06; H(l) -1.31 -3.67 1.97; C(l) 3.24 -3.47 3.13"}, "doubts": ["Some of these results are doubtful; see the notes after them."], "notes_on_the_results": {"doubts": ["RuCl2(CO)3*, with the layer, moves an atom of the slab by about 0.9 Å, so it doesn't simply lie on the face as that was cut."]}, "run_times": ["a search for a fragment's layers with the learned potential PET-MAD (136 atoms): 4,438 s on 16 vCPUs (AMD EPYC).", "anneals by molecular dynamics, and relaxations with a learned potential, and not DFT (91 atoms): 113 s on one shared H100.", "relaxations with a learned potential, and not DFT, 2 runs (91 to 100 atoms): 1 to 2 s each on one shared H100.", "rev-vdW-DF2 relaxation of a slab in our DFT code, 7 runs (91 to 100 atoms): 64 to 160 s each on 16 vCPUs (AMD EPYC, Intel Xeon).", "rev-vdW-DF2 single point on a slab in our DFT code, with a search for lower electronic states, 6 runs (91 to 100 atoms): 26 to 391 s each on 16 vCPUs (AMD EPYC, Intel Xeon).", "a search for a fragment's poses with the learned potential PET-MAD (73 atoms): 981 s on 16 vCPUs (AMD EPYC).", "a search for a fragment's poses among spectators with the learned potential PET-MAD (100 atoms): 931 s on 16 vCPUs (AMD EPYC).", "r²SCAN+rVV10 single point on a slab in our DFT code, with a search for lower electronic states, 4 runs (91 to 100 atoms): 83 to 361 s each on 16 vCPUs (AMD EPYC).", "optB88-vdW single point on a slab in our DFT code, with a search for lower electronic states, 4 runs (91 to 100 atoms): 42 to 294 s each on 16 vCPUs (AMD EPYC).", "RPBE single point on a slab in our DFT code, with a search for lower electronic states, 4 runs (91 to 100 atoms): 36 to 171 s each on 16 vCPUs (AMD EPYC, Intel Xeon).", "rev-vdW-DF2 force constants of an adsorbate by finite differences in our DFT code, 2 runs (100 atoms): 368 to 437 s each on 16 vCPUs (AMD EPYC, Intel Xeon).", "rev-vdW-DF2 relaxation with a molecule's height held in our DFT code, with the learned potential PET-MAD choosing the steps (100 atoms): 395 s on 16 vCPUs (Intel Xeon)."]}